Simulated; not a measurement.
{"material": "amorphous Ti₆₀Al₄₀ oxide", "nominal_atomic_percent": {"Al": 14.29, "O": 64.29, "Ti": 21.43}, "how_its_cells_were_made": "The learned potential PET-MAD-S 1.6 cooled 6 melts of about 98 atoms (starting temperature 3000 to 3600 K) at 65 to 80 K/ps, with its pressure corrected to DFT's, to 45% of their starting temperature, and then to 300 K in a few ps. VASP, in r²SCAN+rVV10 without spin, then relaxed each glass's atoms and volume at 0 K. Springs kept the hot anions from pairing. So fast a quench leaves more disorder than a real glass has, and the composition may really crystallise or unmix.", "cells": 6, "density": {"method": "The volume that VASP's r²SCAN+rVV10 gave after the learned potential's quench.", "known_error": "It was 4% from the measured density (root mean square) in 45 oxide glasses and dense films.", "g_per_cm3": 3.63}, "thermal_conductivity": {"method": "Calculated by the harmonic theory of Allen and Feldman, in r²SCAN+rVV10 without spin, by our plane-wave PAW DFT code. That relaxed each cell's atoms again at its volume, to 0.003 eV/Å, and found its force constants by perturbation theory, at 500 eV and Γ. They were interpolated to 4×4×4 wavevectors, with the long-ranged forces of the Born charges. A mode's diffusivity sums its couplings to the others by the heat flux, and we gave that sum's delta function a Gaussian's standard deviation of 1.3 to 1.4 meV, which is four spacings of the lower half of the modes. The modes have Bose–Einstein statistics, and the structure is frozen at every temperature. Anharmonicity, the long free paths of sound waves, any electrons' heat and a film's interfaces are left out.", "known_error": "It usually reads low, and it failed its check on films. For about 55 bulk oxide glasses at room temperature, it gave a median 0.8 of the measured value, and 0.65 to 1.1 for eight in ten. About a quarter of those were measured as diffusivities, which we multiplied by our own heat capacities. For 19 oxide and nitride films the median was 0.8 too, but that range was 0.5 to 1.6, and it predicted the changes between one laboratory's films no better than assuming none. In–Zn and In–Ga–Zn oxides read 0.45 to 0.75, and no oxide of Hf or Zr could be checked. Other temperatures are nearly unchecked, and the cold values can be much lower still, as Si₃N₄'s was at 100 K.", "numerical_tests": "In tests on three to fourteen oxide cells each, other k-points, a higher cutoff or HSE06 moved the value at 300 K by under 2%. Twice the atoms moved Al₂O₃'s by 2%, and SiO₂'s by −1 ± 8%. VASP's force constants, with our own sum, agreed within 3% in two cells.", "at_300_k_w_per_m_k": 1.27, "its_standard_error_over_the_cells": 0.02, "by_cell_at_300_k_w_per_m_k": {"1": 1.33, "2": 1.21, "3": 1.2, "4": 1.25, "5": 1.27, "6": 1.34}, "thermal_diffusivity_at_300_k_mm2_per_s": 0.493, "by_temperature_w_per_m_k": {"100 K": 0.523, "150 K": 0.799, "200 K": 1.01, "250 K": 1.16, "300 K": 1.27, "400 K": 1.41, "500 K": 1.49, "600 K": 1.54}}, "minimum_thermal_conductivity": {"method": "Cahill and Pohl's formula, for comparison, with the speeds of sound from Voigt's averages of VASP's r²SCAN+rVV10 elastic constants. For those a learned potential proposed how the ions follow a strain.", "known_error": "For about 75 oxides and nitrides, the value at 300 K was a median 1.0 times the measured one, and 0.7 to 1.6 for eight in ten. Such cells' Young's moduli average about a fifth under the measured ones, so the speeds are probably a tenth low.", "longitudinal_and_transverse_speeds_km_per_s": [7.05, 3.74], "at_300_k_w_per_m_k": 1.3, "at_high_temperature_w_per_m_k": 1.6}, "thermodynamics": {"method": "Our harmonic sums over the same r²SCAN+rVV10 modes of our DFT code, at constant volume.", "known_error": "They weren't checked against measurements. They leave out anharmonicity, expansion, the glass transition and the configurational entropy.", "heat_capacity_j_per_g_k": {"100 K": 0.229, "150 K": 0.388, "200 K": 0.522, "250 K": 0.627, "300 K": 0.708, "400 K": 0.815, "500 K": 0.878, "600 K": 0.917}, "vibrational_entropy_at_300_k_j_per_k_and_mole_of_atoms": 15.3, "zero_point_energy_mev_per_atom": 81.3}, "vibrations": {"method": "Our sums over the same harmonic r²SCAN+rVV10 modes and Allen–Feldman diffusivities of our DFT code, with the cells pooled. A participation ratio is 1 where all atoms share a mode's energy equally.", "known_error": "They weren't checked against measurements. In four cells of various glasses, VASP's wavenumbers agreed within about 5 cm⁻¹ (root mean square). So small a cell describes the lowest band poorly, and overstates a localised mode's participation ratio.", "columns": ["per cent of the modes", "their mean diffusivity in mm²/s", "per cent of the conductivity at 300 K", "their mean participation ratio at Γ", "per cent of the infrared intensity at Γ, by the Born charges of every cell"], "by_wavenumber_per_cm": {"0 to 100": [3.5, 1.041, 10.6, 0.33, 0.6], "100 to 200": [13.3, 0.618, 22.9, 0.44, 3.6], "200 to 300": [16.5, 0.534, 23.0, 0.48, 8.9], "300 to 400": [15.6, 0.483, 17.6, 0.49, 17.5], "400 to 500": [13.2, 0.392, 10.5, 0.44, 18.0], "500 to 600": [12.5, 0.338, 7.2, 0.41, 20.9], "600 to 700": [9.7, 0.301, 4.1, 0.35, 15.5], "700 to 800": [7.5, 0.294, 2.4, 0.29, 8.3], "800 to 900": [5.8, 0.278, 1.4, 0.21, 4.6], "900 to 1000": [2.3, 0.238, 0.4, 0.11, 2.0], "1100 to 1200": [0.1, 0.01, 0.0, 0.02, 0.1]}}, "dielectric_response": {"method": "Perturbation theory in r²SCAN+rVV10 by our DFT code, on a shifted 2×2×2 mesh, with the ions' part from the harmonic modes at Γ. One soft mode can dominate that part in a cell, so these are medians over every cell.", "known_error": "These weren't themselves checked against measurements. In 356 oxide cells both constants were a median 2% above those of a method in VASP, whose static constant erred by about 25% against measured oxides. That one was 1.6 to 1.8 times too high for five of nine films with much La or Zr, and only 0.4 to 0.6 of the four highest measured constants, those of Nb₂O₅, SrTa₂O₆, LaLuO₃ and a bismuth borate.", "electronic_dielectric_constant": 4.47, "static_dielectric_constant": 19.6, "mean_born_charges_e": {"Al": 3.18, "O": -2.29, "Ti": 4.76}}, "run_times": ["r²SCAN+rVV10 relaxation, perturbation theory with a field and Allen–Feldman sums in our DFT code, 6 runs (98 atoms): 332 to 459 s each on 16 vCPUs (AMD EPYC)."]}